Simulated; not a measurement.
{"formula": "In6TeO12", "space_group": "R-3", "property": "point defect", "of": {"defect": "Cr on In's site"}, "method": {"name": "r²SCAN supercell at one k-point, searched from several starting structures in PBEsol, corrected for its size, and set against HSE06's band edges", "program": "VASP 6.6.1, with our DFT code for the band edges and the permittivity, and pydefect 0.10.1 for the correction", "known_error": "Twenty-nine levels of Ti to Cu, nearly all in tetrahedral semiconductors, were 0.2 eV from measured ones on average, but both in gaps of over 3.5 eV were 0.8 too high; formation energies were 0.5 eV off for Schottky and Frenkel pairs, nearly all in halides, and a like calculation of neutral oxygen vacancies was 0.8 eV off."}, "notes": ["Charges from +3 to −1 were calculated, in a supercell of 76 atoms whose images lie 9.5 Å apart. There, at one mean-value k-point, away from Γ, VASP relaxed 31 defect structures with PBEsol, and then, with r²SCAN, the best at each charge that the defect held. A relaxation stops, often at its first step in the second functional, once it is predicted to gain under 4 meV more in the first or 8 meV in the second, and that gain is counted. One that runs out of steps may have up to 50 meV left. The size correction (after Kumagai and Oba) uses a static permittivity of 14.0 to 15.0 by axis.", "Only the nearest neighbours are listed, so longer bonds may be left out.", "The remaining notes are on the crystal's structure and ground state.", "The gap of an oxide of Zn, Cd, In or tetravalent Sn in r²SCAN is often half the real one."], "caution": "Some of these results are doubtful; see the notes after them.", "structure": {"cell": {"a": 9.479, "c": 9.016}, "sites": [["In", "18f", 0.0361, 0.2507, 0.6447], ["Te", "3a", 0, 0, 0], ["O", "18f", 0.0221, 0.2207, 0.3962], ["O", "18f", 0.0272, 0.1839, 0.8842]], "relaxed_in": "r²SCAN", "starting_structure": "a calculated one from the Materials Project"}, "values": {"stable_charges": null, "transition_levels": null, "formation_energy_with_fermi_level_at_valence_band_top_eV": null, "formation_energy_with_fermi_level_in_mid_gap_eV": null}, "ground_state": {"method": "r²SCAN", "program": "our DFT code", "energy_above_hull_meV_per_atom": 4, "magnetic_order": "none"}, "notes_on_the_results": {"notes": ["The band edges are HSE06's, by our DFT code, 2.9 eV apart. Aligned by the mean electrostatic potential, HSE06's valence-band top lies 0.75 eV below r²SCAN's, and its conduction-band bottom 0.21 eV above r²SCAN's, whose gap is 1.90 eV with the supercell's settings. These values leave out spin–orbit coupling, which hardly changes the ground state's gap. Unless it is said below, a deep level stays put while those edges move, so its depth changes by that edge's shift.", "The defect's levels aren't settled, since at a charge of +3 a run didn't finish or didn't settle.", "The study goes on without counting those runs of the defect, so none of the numbers below is settled. As the Fermi level rises through the gap, the defect's charge goes from +3 to +2, then +1, then 0. (+3/+2) lies 0.71 eV above the valence-band top and 2.16 eV below the conduction-band bottom. (+2/+1) lies 1.31 eV above the valence-band top and 1.56 eV below the conduction-band bottom. (+1/0) lies 1.93 eV above the valence-band top and 0.94 eV below the conduction-band bottom.", "At a charge of +3, it has 6 O at 1.67 to 2.49 Å, where In had 6 O at 2.08 to 2.30 Å, and lies 0.3 Å off the site. At a charge of +2, with one unpaired electron and 81% of the atoms' spin on one Cr, it has 6 O at 1.68 to 2.29 Å, where In had 6 O at 2.08 to 2.30 Å. At a charge of +1, with two unpaired electrons and 90% of the atoms' spin on one Cr, it has 6 O at 1.82 to 2.15 Å, where In had 6 O at 2.08 to 2.30 Å. At a charge of 0, with three unpaired electrons and 95% of the atoms' spin on one Cr, it has 6 O at 1.97 to 2.27 Å, where In had 6 O at 2.08 to 2.30 Å.", "Formation energy, not settled: 0.26 eV with the Fermi level in mid-gap (−3.20 eV at the valence-band top and 0.75 eV at the conduction-band bottom), under the conditions of growth that favour the defect most, with chemical potentials, counted from the elements at 0 K, of −3.60 eV for Cr and −2.14 eV for In, in equilibrium with solid In₂O₃ from the Materials Project and solid Cr₂O₃ from the Materials Project. Where the energy is below zero, the defect would form until it had moved the Fermi level. These energies put the crystal 4 meV per atom above its competing phases of other formulas, which is within the functional's error, so it is taken as level with them, which narrows the chemical potentials' range or fixes them.", "At a charge of +2 the defect can capture an electron from the conduction-band bottom, which frees 1.56 eV. Its luminescence isn't settled, since its levels aren't, so these numbers are only for information. The atoms then move, by 3.1 amu^½ Å in mass-weighted distance, and give 0.93 eV to phonons, so the emission peaks at 0.63 eV. Of that relaxation, 0.28 eV is the correction for the cell's size, mostly for the ions' polarisation beyond it. The motion and its forces are only those within the cell. By the forces that set off that motion, the phonons' mean energy is 69 meV, and so the Huang–Rhys factor is 13. That makes the band 0.60 eV wide at half its height in the cold, and 0.64 eV at 300 K. The two states' parabolas cross 0.11 eV up, which is the classical barrier to capture without light. Any error in HSE06's gap passes into these energies.", "At a charge of +3, +1 and −1 at least one starting structure didn't settle, or rearranged the whole cell, and is left out. Where Cr has a partly filled d or f shell, its levels are less sure, since r²SCAN misplaces such a shell."]}, "run_times": {"this_property": ["Our DFT code, HSE06 single point with band energies (19 atoms, 54 k-points, bands at 2 k-points): 71 s on 16 vCPUs (AMD EPYC).", "Our DFT code, r²SCAN single point with band energies (19 atoms, 100 k-points, bands at 4 k-points): 13 s on 4 vCPUs (AMD EPYC).", "Our DFT code, r²SCAN DFPT Γ-point phonons, permittivity and Born charges with their ground state (19 atoms, 81 k-points, further k-points of its own for the field's response): 58 s on 16 vCPUs (AMD EPYC).", "pydefect, finite-size charge corrections, 29 runs: 2 to 4 s each on 4 vCPUs, summing to 76 s.", "Its runs, timed or not, include those on the perfect crystal, and any on an element, but not those behind its hull of competing phases."]}}